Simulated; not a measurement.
{"formula": "Fe6SnSi", "space_group": "P4/mmm", "property": "relaxed structure and formation energy", "method": {"name": "r²SCAN", "program": "dft", "known_error": "On magnetic metals in our tests, it missed measured formation enthalpies by 0.08 eV per atom and volumes by 2% on average. Its competing phases and elements may have used one too. Put on one zero, their energies agreed within 0.13 meV per atom in nine of ten, but about one magnetic run in fifty ended in another state."}, "notes": ["A learned potential took the relaxation's first steps, and DFT finished it. No distortion of lower symmetry was looked for, except any that an order of spins or orbitals brings, so the crystal may be unstable against one.", "The values with spin–orbit coupling rest on a further run, with no atom moved and the spins started along c. All the others leave it out.", "The hull is built from a list of measured and predicted phases of these elements, in the same method. Most of those were relaxed by a learned potential and then loosely by DFT, which in a few left the potential's cell as it was.", "In our tests the cohesive energies of 22 transition metals missed by 0.4 eV per atom on average, and a compound carries its elements' errors in proportion.", "The states at the Fermi level are averaged over about 0.1 eV.", "A label such as Fe1 counts that element's sites, in the structure's order.", "Our list of phases has no other structure of this formula, so none was compared.", "r²SCAN puts the magnetic metals Cr, Fe and Co too low in energy beside many of their compounds, so one that has been made can seem unstable, most of all where that element is among its competing phases. In our tests, the formation energies of CoSb, Co₂P, Zr₂Co, HfCo₂, FeGe, FeSi and Cr₃Si lay about 0.1 to 0.2 eV per atom above measured ones, but those of Pt's alloys with Cr or Fe (CrPt₃, FePt, FePt₃ and Fe₃Pt) lay about as far below. r²SCAN puts grey tin, the reference for Sn, about 0.1 eV per atom too far below white tin, the metal (against the real difference in Mehl et al., arXiv:2010.07168). So a metal's formation energy can be about 0.1 eV too high for each Sn atom, as our fit to measured intermetallics also finds, with a wide scatter. That changes its energy above the hull only where elemental Sn is a competing phase.", "r²SCAN can give a metal moments that are too large, or that the real one lacks, and can choose the wrong order."], "structure": {"cell": {"a": 3.873, "c": 6.744}, "sites": [["Fe", "1a", 0, 0, 0], ["Fe", "1d", 0.5, 0.5, 0.5], ["Fe", "4i", 0, 0.5, 0.229], ["Sn", "1b", 0, 0, 0.5], ["Si", "1c", 0.5, 0.5, 0]], "relaxed_in": "r²SCAN", "before_relaxation": {"source": "a calculated one from the Open Quantum Materials Database", "space_group": "P4/mmm", "cell": {"a": 4.027, "c": 5.969}, "sites": [["Fe", "1a", 0, 0, 0], ["Fe", "1d", 0.5, 0.5, 0.5], ["Fe", "4i", 0, 0.5, 0.2279], ["Sn", "1b", 0, 0, 0.5], ["Si", "1c", 0.5, 0.5, 0]]}}, "values": {"formation_energy_eV_per_atom": -0.028, "energy_above_hull_meV_per_atom": 95, "cohesive_energy_eV_per_atom": 4.52, "band_gap_eV": 0.0, "states_at_fermi_level_per_eV_per_atom": 0.64, "unenhanced_sommerfeld_coefficient_mJ_per_K2_per_mol_of_atoms": 1.5, "density_g_per_cm3": 7.91, "volume_Å3_per_atom": 12.64, "magnetic_order": "ferromagnetic", "kind_of_order_is_decided_in_this_method": true, "net_moment_μB_per_formula_unit": 15.13, "formation_energy_with_spin_orbit_eV_per_atom": -0.028, "band_gap_with_spin_orbit_eV": 0.0, "states_at_fermi_level_with_spin_orbit_per_eV_per_atom": 0.6, "dimensions_of_bonding": 3, "is_polar": false, "nearest_neighbours_Å": {"Fe–Fe": 2.48, "Fe–Si": 2.48, "Fe–Sn": 2.66}, "neighbours": {"Fe1": "8 Fe at 2.48 Å and 4 Si at 2.74 Å [distorted cuboctahedron]", "Fe2": "8 Fe at 2.66 Å and 4 Sn at 2.74 Å [cuboctahedron]", "Fe3": "8 Fe (2 at 2.48, 2 at 2.66 and 4 at 2.74 Å), 2 Si at 2.48 Å and 2 Sn at 2.66 Å", "Sn": "12 Fe (8 at 2.66 and 4 at 2.74 Å) [cuboctahedron]", "Si": "12 Fe (8 at 2.48 and 4 at 2.74 Å) [distorted cuboctahedron]"}, "shortest_distances_of_other_pairs_Å": {"Sn–Sn": 3.87, "Si–Si": 3.87}, "lowest_mixture_of_other_formulas": [{"formula": "Fe13Si2", "space_group": "C2/m", "share_of_atoms": 0.804, "formation_energy_eV_per_atom": -0.133, "structure_is_by_analogy": true}, {"formula": "Sn", "share_of_atoms": 0.125}, {"formula": "Fe3Si", "space_group": "Pm-3n", "share_of_atoms": 0.071, "formation_energy_eV_per_atom": -0.217, "structure_is_from": "our own calculations"}], "energy_above_that_mixture_meV_per_atom": 95}, "notes_on_the_results": {"notes": ["The formation energy is relative to ferromagnetic bcc Fe, grey Sn and diamond Si.", "The Fe₃Si in the mixture lies 15 meV per atom below a measured form, which is in space group Fm-3m (COD 9015475)."]}, "run_times": {"relaxation_and_ground_state": ["The learned potential PET-OMat, first guess at the structure, which DFT may not use (8 atoms): 9 s on 4 vCPUs (AMD EPYC).", "r²SCAN single point, 23 runs: from 8 s (8 atoms, 300 k-points, light settings) to 48 s (8 atoms, 810 k-points, spin-polarised) on 4 vCPUs (AMD EPYC), summing to 7.6 min.", "r²SCAN single point, 6 runs (16 atoms, spin-polarised): from 11 s (150 k-points, light settings) to 24 s (486 k-points) on 16 vCPUs (AMD EPYC), summing to 94 s.", "r²SCAN relaxation, 8 runs (spin-polarised): from 8 s (8 atoms, 384 k-points, 2 steps) to 36 s (16 atoms, 192 k-points, 9 steps) on 16 vCPUs (AMD EPYC), summing to 2.8 min.", "r²SCAN single point (8 atoms, 300 k-points, spin-polarised, light settings): 21 s on 4 vCPUs (AMD EPYC).", "r²SCAN single point with band energies (8 atoms, 810 k-points, bands at 209 k-points, spin-polarised): 13 s on 16 vCPUs (AMD EPYC).", "r²SCAN single point with density of states (8 atoms, 216 k-points, 1,728-point k-mesh for the density of states, spin-polarised): 14 s on 16 vCPUs (AMD EPYC).", "r²SCAN+SOC single point with density of states (8 atoms, 216 k-points, 1,728-point k-mesh for the density of states): 80 s on 16 vCPUs (AMD EPYC).", "Together these used 2.2 vCPU-hours."]}}